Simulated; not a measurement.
{"material": "amorphous Hf₅₂Zr₂₄Ta₁₅Al₉ oxide", "family": "amorphous high-κ oxides", "design": {"base": "Hf", "second": "Al", "second_percent": 9, "third": "Zr", "third_percent": 24, "fourth": "Ta", "fourth_percent": 15, "nitrogen": 0}, "nominal_atomic_percent": {"Al": 2.97, "Hf": 17.16, "O": 67.0, "Ta": 4.95, "Zr": 7.92}, "method": "One cell of this glass, which learned potentials quenched from the melt and DFT then relaxed. One cell's values scatter about the glass's. Springs kept the hot anions from pairing. So fast a quench leaves more disorder than a real glass has, and the composition may really crystallise or unmix. VASP then calculated the cells in r²SCAN+rVV10 at one k-point, without spin. A cell counts as relaxed if no force is over 0.15 eV/Å. A learned potential proposes how the ions follow a strain or a field, and directions in which it slides are pinned. That can leave one cell's modulus a fifth too high. The moduli are Voigt's averages, an upper bound. Neighbours are counted within 1.32 times the cation's usual distance to its three nearest anions, and their means are over the cations. The mean bond length averages each kind of bond's median. The formation energy is from the elements' crystals and molecules, whose runs had their own cutoff and k-meshes, with no correction. The electrons' responses are plain r²SCAN's. The spectrum is of independent electrons on a finer mesh, with the empty bands raised by HSE06's shift. Tauc's line is fitted where α is 30,000 to 200,000 per cm, and no gap is given where it ends well below the cells' lowest transitions. The index is at 633 nm, from ε∞ in a finite field, with that spectrum's dispersion.", "check_against_measurements": {"summary": "Against measurements on dense films and bulk glasses of oxides and oxynitrides, this method's mean error, and its root-mean-square error in a change, were: density 1% low and 5% (45 cases); Young's modulus 18% low and 21% (29 cases); index 1% high and 3% (34 cases); dielectric constant κ 3% low and 37% (76 cases); Tauc gap 13% low and 23% (31 cases, and 1 with no value). Over amorphous materials of all sorts, they were 1% high and 2% for 50 bond lengths, and 1% high and 13% for 53 coordination numbers. No formation energy or thermal conductivity was compared.", "properties": {"density": {"bar": "met", "least_change_taken_as_resolved": "12%"}, "Young's modulus": {"bar": "missed, with an error in a change of 21% (23% among films), against a bar of 11% and 64% for predicting no change", "least_change_taken_as_resolved": "26%"}, "refractive index": {"bar": "missed, with an error in a change of 4.1% among films, against a bar of 3.5% and 19% for predicting no change", "least_change_taken_as_resolved": "7%"}, "dielectric constant κ": {"bar": "missed, with an error in a change of 37% (45% among films), against a bar of 15% and 90% for predicting no change", "least_change_taken_as_resolved": "57%"}, "Tauc gap": {"bar": "missed, with an error in a change of 23%, against a bar of 9% and 39% for predicting no change", "least_change_taken_as_resolved": "26%"}, "mean bond length": {"bar": "missed, with an error in a change of 2.7% among films, against a bar of 2% and 22% for predicting no change", "least_change_taken_as_resolved": "4%"}, "mean coordination number": {"bar": "missed, with an error in a change of 13% (15% among films), against a bar of 10% and 69% for predicting no change", "least_change_taken_as_resolved": "17%"}}}, "atoms_in_the_cell": {"Al": 3, "Hf": 17, "O": 67, "Ta": 5, "Zr": 8}, "density_g_per_cm3": 7.844, "youngs_modulus_gpa": 174.436, "mean_coordination": 6.212, "mean_bond_length_angstrom": 2.079, "formation_energy_ev_per_atom": -3.575, "bulk_modulus_gpa": 141.124, "shear_modulus_gpa": 67.402, "failures": [], "structure_from_the_learned_potential": {"cubic_cell_side_angstrom": 10.764, "positions_angstrom": {"Al": [[8.481, 1.513, 0.647], [5.126, 2.113, 5.522], [2.526, 1.347, 1.944]], "Hf": [[3.717, 6.598, 8.788], [0.377, 3.161, 1.137], [5.99, 7.976, 2.525], [8.325, 7.37, 7.253], [3.598, 5.555, 1.748], [1.306, 9.7, 5.127], [9.363, 4.35, 9.213], [3.457, 3.331, 9.808], [4.253, 9.829, 6.875], [9.157, 10.043, 9.007], [10.62, 10.024, 1.735], [3.594, 6.82, 5.504], [3.022, 9.175, 0.321], [5.554, 3.002, 2.222], [0.843, 7.493, 7.586], [6.547, 1.681, 8.514], [1.009, 6.3, 10.736]], "O": [[2.906, 6.356, 3.614], [6.423, 9.774, 3.537], [9.372, 2.747, 10.556], [0.752, 8.927, 3.258], [4.225, 8.974, 2.233], [9.0, 9.546, 2.872], [9.651, 3.815, 2.411], [1.878, 10.521, 1.466], [5.71, 10.4, 8.339], [4.226, 1.408, 2.506], [9.814, 3.479, 7.402], [4.478, 7.823, 7.204], [9.998, 6.397, 6.616], [5.937, 2.728, 6.927], [1.301, 4.206, 5.305], [8.078, 1.02, 4.921], [1.114, 1.211, 6.218], [8.382, 5.542, 0.414], [2.442, 6.275, 7.231], [1.447, 2.42, 2.92], [8.041, 5.87, 8.662], [10.083, 10.281, 5.334], [7.311, 1.888, 1.892], [2.153, 2.35, 0.537], [10.333, 6.807, 1.504], [1.507, 5.02, 1.783], [4.818, 5.169, 5.871], [7.596, 8.471, 9.02], [4.175, 4.526, 8.342], [2.924, 5.471, 10.386], [10.17, 5.887, 3.876], [7.644, 6.789, 3.11], [0.358, 4.385, 10.343], [7.585, 0.413, 10.24], [4.402, 3.844, 0.84], [2.194, 7.509, 1.282], [1.338, 7.614, 5.364], [5.0, 2.13, 9.631], [5.169, 0.316, 5.465], [2.362, 0.346, 4.071], [6.91, 8.628, 0.719], [1.956, 2.491, 8.724], [9.902, 8.717, 7.737], [7.087, 6.039, 6.329], [4.704, 4.593, 3.169], [7.806, 8.678, 5.776], [5.68, 6.139, 9.161], [1.939, 9.475, 7.125], [10.615, 0.534, 8.293], [2.026, 7.753, 9.447], [6.156, 2.746, 4.225], [7.225, 4.364, 2.603], [9.977, 1.159, 1.638], [8.2, 0.659, 7.665], [2.337, 10.44, 9.666], [4.687, 10.595, 0.333], [7.41, 3.458, 8.881], [10.082, 9.551, 10.692], [10.648, 6.351, 9.043], [4.615, 8.345, 9.925], [5.337, 7.116, 4.238], [8.214, 4.286, 4.919], [5.396, 6.534, 1.193], [3.56, 9.029, 5.052], [10.137, 2.545, 4.823], [3.506, 0.814, 7.359], [3.5, 2.601, 5.134]], "Ta": [[1.836, 0.72, 8.233], [8.164, 9.939, 4.471], [1.716, 2.45, 4.82], [5.95, 9.748, 10.146], [8.921, 5.639, 2.299]], "Zr": [[9.739, 1.319, 6.475], [7.039, 6.813, 10.368], [10.111, 4.64, 5.639], [6.15, 4.761, 7.676], [6.298, 5.307, 4.425], [8.3, 2.705, 3.656], [1.035, 6.917, 3.2], [4.333, 10.403, 3.67]]}}, "structure_relaxed_by_dft": {"cubic_cell_side_angstrom": 10.721, "positions_angstrom": {"Al": [[8.477, 1.533, 0.667], [5.165, 2.192, 5.46], [2.544, 1.357, 1.84]], "Hf": [[3.672, 6.602, 8.756], [0.399, 3.17, 1.103], [5.965, 7.978, 2.563], [8.161, 7.399, 7.241], [3.586, 5.521, 1.696], [1.297, 9.629, 5.137], [9.309, 4.4, 9.195], [3.412, 3.299, 9.687], [4.986, 9.604, 6.676], [9.122, 10.047, 9.001], [10.545, 10.009, 1.785], [3.551, 6.782, 5.456], [3.021, 9.117, 0.374], [5.535, 3.003, 2.169], [0.746, 7.447, 7.531], [6.58, 1.742, 8.533], [0.977, 6.267, 10.672]], "O": [[2.918, 6.298, 3.565], [6.373, 9.724, 3.555], [9.346, 2.764, 10.516], [0.703, 8.901, 3.276], [4.174, 8.942, 2.269], [8.909, 9.615, 2.943], [9.647, 3.829, 2.385], [1.86, 10.478, 1.494], [5.856, 10.428, 8.347], [4.205, 1.433, 2.49], [9.769, 3.476, 7.367], [4.61, 7.68, 7.144], [9.857, 6.438, 6.525], [5.936, 2.728, 6.918], [1.328, 4.198, 5.268], [8.039, 1.086, 4.924], [1.129, 1.115, 6.155], [8.386, 5.531, 0.373], [2.421, 6.298, 7.195], [1.514, 2.431, 2.859], [7.952, 5.909, 8.6], [9.942, 10.139, 5.4], [7.293, 1.899, 1.888], [2.127, 2.317, 0.425], [10.294, 6.819, 1.485], [1.471, 4.989, 1.742], [4.788, 5.096, 5.804], [7.456, 8.455, 9.039], [4.117, 4.535, 8.25], [2.905, 5.441, 10.321], [10.14, 5.88, 3.843], [7.629, 6.81, 3.121], [0.427, 4.333, 10.209], [7.582, 0.45, 10.237], [4.367, 3.803, 0.789], [2.2, 7.446, 1.285], [1.37, 7.524, 5.284], [4.968, 2.106, 9.57], [5.293, 0.427, 5.323], [2.311, 0.336, 4.063], [6.875, 8.628, 0.771], [2.207, 2.266, 8.445], [9.712, 8.636, 7.784], [7.038, 6.028, 6.248], [4.696, 4.576, 3.109], [7.301, 8.926, 6.033], [5.608, 6.065, 9.194], [1.415, 9.337, 7.146], [10.606, 0.54, 8.312], [1.965, 7.686, 9.414], [6.175, 2.843, 4.185], [7.226, 4.389, 2.532], [9.943, 1.204, 1.692], [8.207, 0.729, 7.659], [2.26, 10.325, 9.697], [4.641, 10.573, 0.37], [7.37, 3.533, 8.898], [10.007, 9.535, 10.699], [10.518, 6.29, 9.008], [4.596, 8.339, 9.88], [5.303, 7.087, 4.239], [8.236, 4.286, 4.86], [5.357, 6.538, 1.198], [3.591, 8.998, 5.116], [10.168, 2.516, 4.788], [3.551, 0.062, 7.255], [3.487, 2.526, 5.178]], "Ta": [[1.918, 0.45, 8.117], [8.092, 9.976, 4.58], [1.707, 2.413, 4.773], [5.948, 9.738, 10.159], [8.887, 5.638, 2.285]], "Zr": [[9.757, 1.38, 6.53], [6.969, 6.795, 10.356], [10.104, 4.657, 5.605], [6.076, 4.777, 7.625], [6.283, 5.273, 4.387], [8.313, 2.709, 3.601], [1.053, 6.892, 3.169], [4.252, 10.401, 3.671]]}}, "run_times": ["melt and quench on the learned potential PET-MAD-S 1.6 (with VASP's single points, to correct its pressure), 6 runs (100 to 103 atoms): 6,001 to 9,213 s each on 4 vCPUs (AMD EPYC).", "r²SCAN+rVV10 relaxation in VASP, 6 runs (100 to 103 atoms): 402 to 983 s each on 16 vCPUs (AMD EPYC, Intel Xeon).", "r²SCAN response to a field in VASP, 4 runs (100 to 103 atoms): 1,976 to 2,183 s each on 16 vCPUs (AMD EPYC).", "r²SCAN+rVV10 force constants in VASP, 4 runs (100 to 103 atoms): 605 to 872 s each on 16 vCPUs (AMD EPYC, Intel Xeon).", "r²SCAN+rVV10 elastic constants in VASP, 5 runs (100 to 103 atoms): 826 to 1,768 s each on 16 vCPUs (AMD EPYC, Intel Xeon).", "HSE06 levels in VASP, 4 runs (100 to 103 atoms): 333 to 378 s each on 16 vCPUs (AMD EPYC).", "r²SCAN optical spectrum in VASP, 4 runs (100 to 103 atoms): 604 to 858 s each on 16 vCPUs (AMD EPYC, Intel Xeon).", "r²SCAN+rVV10 elastic constants in VASP, with no result: 1,316 s on 16 vCPUs (AMD EPYC)."]}